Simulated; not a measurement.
{"formula": "Ni2NbGa", "space_group": "P6_3/mmc", "property": "magnetic ground state among collinear orders", "method": {"name": "r²SCAN", "program": "dft", "known_error": "On metals of V to Ni other than oxides and halides in our tests, it told rightly whether a magnet has a net moment or is an antiferromagnet in 82 of 96, made strong magnets' net moments 14% too large on average, and gave moments to 13 of 22 that have no magnetic order. Its competing phases and elements may have used any of our builds. Put on one zero, their energies agreed within 0.13 meV per atom in nine of ten, but about one magnetic run in fifty ended in another state."}, "notes": ["The moments are spins alone, and a site's is that within a sphere whose radius is about 0.4 of its atom's shortest bond.", "The polarisation is averaged over about 0.1 eV."], "caution": "Some of these results are doubtful; see the notes after them.", "values": {"magnetic_order": "ferromagnetic", "kind_of_order_is_decided_in_this_method": false, "net_moment_μB_per_formula_unit": 0.2, "magnetisation_T": 0.044, "site_moments_μB": {"Ni": 0.08}, "spin_polarisation_at_fermi_level_percent": 35, "list_of_orders": [{"order": "parallel spins", "energy_meV_per_magnetic_atom": 0}, {"order": "no moments", "energy_meV_per_magnetic_atom": 1.2}]}, "structure": {"cell": {"a": 4.011, "c": 7.677}, "sites": [["Ni", "4f", "1/3", "2/3", 0.587], ["Nb", "2c", "1/3", "2/3", 0.25], ["Ga", "2a", 0, 0, 0]], "relaxed_in": "r²SCAN", "starting_structure": "a calculated one from the Alexandria database"}, "ground_state": {"method": "r²SCAN", "program": "dft", "energy_above_hull_meV_per_atom": 0}, "notes_on_the_results": {"notes": ["By their coarse meshes of k-points, the list's energies can be several meV off.", "The magnetic order is undecided, since the lowest states are too close to rank with confidence. The values are for one of them. DFT often gives a metal weak moments that the real one lacks, so this one's may not be real.", "This is the lowest state found from seven collinear starts. The list's distances and energies, per Ni, are from rougher runs with fewer k-points, on the structure relaxed from parallel spins. With the full k-points, and relaxed only where that promised a gain, the best other state lies 1.2 meV per Ni higher."]}}